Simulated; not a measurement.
{"formula": "Hf2NbC3", "space_group": "P-3m1", "property": "relaxed structure and formation energy", "method": {"name": "r²SCAN", "program": "dft", "known_error": "On alloys and other crystals with few anions or none in our tests, it missed measured formation enthalpies by 0.05 eV per atom and volumes by 1.5% on average. Its competing phases and elements may have used any of our builds. Put on one zero, their energies agreed within 0.13 meV per atom in nine of ten, but about one magnetic run in fifty ended in another state."}, "notes": ["A learned potential took the relaxation's first steps, and DFT finished it. No distortion of lower symmetry was looked for, except any that an order of spins or orbitals brings, so the crystal may be unstable against one.", "The values with spin–orbit coupling rest on a further run, with no atom moved. All the others leave it out.", "The hull is built from a list of measured and predicted phases of these elements, in the same method. Most of those were relaxed by a learned potential and then loosely by DFT, which in a few left the potential's cell as it was.", "In our tests the cohesive energies of 22 transition metals missed by 0.4 eV per atom on average, and a compound carries its elements' errors in proportion.", "The states at the Fermi level are averaged over about 0.1 eV.", "A label such as C1 counts that element's sites, in the structure's order.", "The formation energy is relative to hcp Hf, bcc Nb and graphite.", "Our list of phases has no other structure of this formula, so none was compared."], "values": {"formation_energy_eV_per_atom": -0.953, "energy_above_hull_meV_per_atom": 0, "cohesive_energy_eV_per_atom": 7.95, "band_gap_eV": 0.0, "states_at_fermi_level_per_eV_per_atom": 0.25, "unenhanced_sommerfeld_coefficient_mJ_per_K2_per_mol_of_atoms": 0.58, "density_g_per_cm3": 11.17, "volume_Å3_per_atom": 12.03, "magnetic_order": "none", "formation_energy_with_spin_orbit_eV_per_atom": -0.953, "band_gap_with_spin_orbit_eV": 0.0, "states_at_fermi_level_with_spin_orbit_per_eV_per_atom": 0.25, "dimensions_of_bonding": 3, "is_polar": false, "nearest_neighbours_Å": {"Nb–C": 2.26, "Hf–C": 2.3}, "neighbours": {"Hf": "6 C (3 at 2.30 and 3 at 2.31 Å), 3 Nb at 3.23 Å and 9 Hf (6 at 3.24 and 3 at 3.27 Å) [HfC₆ octahedron]", "Nb": "6 C at 2.26 Å, 6 Hf at 3.23 Å and 6 Nb at 3.24 Å [NbC₆ octahedron]", "C1": "6 Hf at 2.30 Å", "C2": "3 Nb at 2.26 Å and 3 Hf at 2.31 Å"}, "lowest_mixture_of_other_formulas": [{"formula": "Hf5NbC6", "space_group": "C2/m", "share_of_atoms": 0.5, "formation_energy_eV_per_atom": -1.027, "structure_is_from": "Alexandria"}, {"formula": "HfNbC2", "space_group": "R-3m", "share_of_atoms": 0.5, "formation_energy_eV_per_atom": -0.88, "structure_is_from": "the Materials Project"}], "energy_above_that_mixture_meV_per_atom": 0}, "structure": {"cell": {"a": 3.24, "c": 7.945}, "sites": [["Hf", "2d", "1/3", "2/3", 0.3312], ["Nb", "1a", 0, 0, 0], ["C", "1b", 0, 0, 0.5], ["C", "2d", "1/3", "2/3", 0.8394]], "relaxed_in": "r²SCAN", "before_relaxation": {"source": "a calculated one from the Open Quantum Materials Database", "space_group": "P-3m1", "cell": {"a": 3.246, "c": 7.963}, "sites": [["Hf", "2d", "1/3", "2/3", 0.331], ["Nb", "1a", 0, 0, 0], ["C", "1b", 0, 0, 0.5], ["C", "2d", "1/3", "2/3", 0.8383]]}}, "notes_on_the_results": {"notes": ["Through its 6 C, Hf shares edges with 9 Hf and 3 Nb, and corners with 3 Hf (Hf–C–Hf 180°) and 3 Nb. Through its 6 C, Nb shares edges with 6 Hf and 6 Nb, and corners with 6 Hf.", "The relaxed crystal is itself among the listed phases, one from OQMD.", "No lower state came from starting with parallel or opposed spins."]}, "run_times": {"relaxation_and_ground_state": ["The learned potential PET-MAD, first guess at the structure, which DFT may not use (6 atoms): 11 s on 4 vCPUs (Intel Xeon).", "r²SCAN single point, 9 runs: from 4 s (6 atoms, 576 k-points, light settings) to 26 s (12 atoms, 288 k-points, spin-polarised, light settings) on 4 vCPUs, summing to 96 s.", "r²SCAN single point (12 atoms, 288 k-points, spin-polarised, light settings): 11 s on 16 vCPUs (Intel Xeon).", "r²SCAN relaxation (6 atoms, 576 k-points, 5 steps): 10 s on 4 vCPUs (Intel Xeon 6975P-C).", "r²SCAN single point with band energies (6 atoms, 576 k-points, bands at 323 k-points): 14 s on 4 vCPUs (Intel Xeon).", "r²SCAN single point with density of states (6 atoms, 243 k-points, 1,944-point k-mesh for the density of states): 10 s on 4 vCPUs (Intel Xeon 6975P-C).", "r²SCAN+SOC single point with density of states (6 atoms, 243 k-points, 1,944-point k-mesh for the density of states): 30 s on 4 vCPUs (Intel Xeon Platinum 8375C).", "Together these used 14 vCPU-minutes."]}}